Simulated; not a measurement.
{"formula": "CaHfAu4", "space_group": "P4/mmm", "property": "plasma frequency and Fermi velocity", "method": {"name": "r²SCAN", "program": "The DFT code and BoltzTraP2 26.3.1", "known_error": "In our tests on 28 metals, its plasma frequencies missed the measured ones by 13% in the median and were mostly too high, most of all in the magnets Fe and FeSn, at 1.7 and 2.6 times the measured."}, "notes": ["BoltzTraP2 interpolated the bands from 400 irreducible k-points. The sums over the Fermi surface are at 300 K, without spin–orbit coupling. The plasma frequency is Drude's, unscreened. All electrons are taken to have one mean free path λ, which isn't calculated. Correlations that make electrons heavier are left out."], "structure": {"cell": {"a": 3.621, "c": 8.943}, "sites": [["Ca", "1a", 0, 0, 0], ["Hf", "1d", 0.5, 0.5, 0.5], ["Au", "2g", 0, 0, 0.3425], ["Au", "2h", 0.5, 0.5, 0.177]], "relaxed_in": "r²SCAN", "starting_structure": "a calculated one from the Alexandria database"}, "values": {"plasma_frequency_eV": 3.94, "rms_fermi_velocity_1e5_m_per_s": 5.78, "resistivity_times_mean_free_path_1e-16_ohm_m2": 19.6, "lowest_plasma_frequency_eV": 3.07, "highest_plasma_frequency_eV": 4.31, "resistivity_times_mean_free_path_along_best_axis_1e-16_ohm_m2": 16.3, "resistivity_times_mean_free_path_along_worst_axis_1e-16_ohm_m2": 33.0}, "ground_state": {"method": "r²SCAN", "program": "dft", "energy_above_hull_meV_per_atom": 50, "magnetic_order": "none"}, "notes_on_the_results": {"notes": ["The plasma frequency is 4.31 eV in the ab plane and 3.07 along c, with a root mean square of 3.94. On their own k-mesh, these sums have 0.35 states per eV and atom at the Fermi level.", "The resistivity times λ is 16.3 × 10⁻¹⁶ Ω m² in the ab plane and 33.0 along c, with a harmonic mean of 19.6."]}, "run_times": {"this_property": ["r²SCAN single point with band energies, 2 runs (6 atoms, 384 k-points): 12 s (bands at 72 k-points) and 13 s (bands at 165 k-points) on 4 vCPUs (AMD EPYC).", "r²SCAN single point with band energies, 3 runs (6 atoms, 384 k-points): from 7 s (bands at 320 k-points) to 10 s (bands at 400 k-points) on 16 vCPUs (AMD EPYC), summing to 25 s.", "BoltzTraP2, band interpolation and Boltzmann transport, 3 runs (6 atoms, 4 bands): from 4 s (165 irreducible k-points) to 5 s (400 irreducible k-points) on 4 vCPUs (AMD EPYC), summing to 14 s.", "Together these used 9.3 vCPU-minutes."]}}